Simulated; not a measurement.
{"material": "monolayer SnS₂ on graphite", "family": "contacts to monolayer semiconductors", "design": {"channel": "SnS2", "contact": "graphite", "face": null}, "system": "monolayer SnS₂ on graphite", "channel": "SnS₂", "contact": "graphite", "contact_structure": "Bernal", "contact_face": "(0001)", "method": "One unstrained sheet on a slab of the contact, relaxed in r²SCAN+rVV10 by our DFT code, with 0.1 eV of Gaussian smearing, from a structure that the learned potential PET-MAD had chosen and relaxed. The free sheet's HSE06 band edges, with spin–orbit shifts from r²SCAN in VASP, are placed by the electrostatic potential at the sheet's innermost atoms. The values are the cells' weighted mean.", "check_against_measurements": {"summary": "Against published spectra of 18 monolayers on clean conductors (such as those of Bruix et al.), hole barriers were 0.20 eV off (root mean square, and 0.64 at worst), and the change from one channel to another 0.13 eV off, while three monolayer transistors' electron barriers (Xing et al. and Liu et al.) were 0.16 to 0.63 eV under the calculated ones. The change from one contact to another is much less sure: in those spectra it was 0.23 eV off, no better than predicting no change (0.20), and in devices, mostly of thicker flakes that were calculated as one sheet, it was 0.34 eV off against 0.42, a gain that rests on one laboratory's series, with only 5 of 14 large calculated changes measured at half their size or more. One more measured contact gave no result, as its relaxation didn't settle. A later comparison, with one spectrum each of MoSSe, WSSe, PtTe₂, phosphorene, arsenene and PbI₂ (such as that of Sakano et al.), was worse: their hole barriers were 0.38 eV off (0.73 for phosphorene), and a change of channel 0.41 eV, against 0.73 for predicting none. Beyond those, only the dichalcogenides of Mo and W, PtSe₂, InSe and GaSe were compared. The other properties, the metallic compounds and most of the other contacts weren't.", "properties": {"electron barrier": {"bar": "missed, with an error of 0.23 eV in a change of contact in spectra, against 0.20 for predicting no change, though it met the bar in devices and, over all the spectra, for a change of channel", "least_change_taken_as_resolved": "0.45 eV"}, "hole barrier": {"bar": "missed, with an error of 0.23 eV in a change of contact in spectra, against 0.20 for predicting no change, though it met the bar in devices and, over all the spectra, for a change of channel", "least_change_taken_as_resolved": "0.45 eV"}}, "failed": {"a barrier's change between two contacts, against spectra": "an error in a change of 0.23 eV, against a bar of 0.40 and 0.20 for predicting no change, though it beat that against devices"}}, "limits": "This is an ideal, clean and static contact to an undoped sheet, unlike a metal that is evaporated straight onto one. The free sheet's edges are moved rigidly, which leaves out the contact's screening of the gap and the mixing of their states. Barriers read from transistors can be far lower. Only pure Fe, Co and Ni have spin, and no charge density wave is looked for, though a contact's free top layer can relax into one. The sheet can shift one thin slab's work function by up to about 0.3 eV.", "caution": "Some of these results are doubtful; see the notes after them.", "definitions": "The electron barrier is the sheet's conduction edge less the Fermi level, and the hole barrier the Fermi level less its valence edge. The spacing is between the two facing planes of atoms. The work of separation parts the two without letting either relax.", "free_sheet": {"structure": "1T", "lattice_A": [3.655, 3.655], "ionisation_energy_eV": 7.399, "electron_affinity_eV": 4.935}, "values": {"electron_barrier_eV": 0.259, "hole_barrier_eV": 2.205, "work_function_of_slab_underside_eV": 4.414, "vacuum_level_change_on_adding_sheet_eV": 0.783, "rigid_work_of_separation_J_per_m2": 0.296, "spacing_between_outer_planes_A": 3.395}, "cells": [{"contact_thickness": "3 layers", "contact_strains": [-0.0075, -0.0075], "area_A2": 46.28, "weight": 0.767, "values": {"electron_barrier_eV": 0.257, "hole_barrier_eV": 2.207, "work_function_of_slab_underside_eV": 4.376, "vacuum_level_change_on_adding_sheet_eV": 0.819, "rigid_work_of_separation_J_per_m2": 0.3, "spacing_between_outer_planes_A": 3.391}, "largest_force_eV_per_A": 0.009, "structure_from_learned_potential": {"cell_A": [[7.31, 0.0, 0.0], [-3.655, 6.331, 0.0], [0.0, 0.0, 27.713]], "symbols": ["Sn", "S", "S", "Sn", "S", "S", "Sn", "S", "S", "Sn", "S", "S", "C", "C", "C", "C", "C", "C", "C", "C", "C", "C", "C", "C", "C", "C", "C", "C", "C", "C", "C", "C", "C", "C", "C", "C", "C", "C", "C", "C", "C", "C", "C", "C", "C", "C", "C", "C", "C", "C", "C", "C", "C", "C", "C", "C", "C", "C", "C", "C", "C", "C", "C", "C", "C", "C"], "positions_A": [[2.007, 4.182, 19.25], [2.004, 6.293, 20.71], [3.837, 5.238, 17.773], [0.18, 7.348, 19.244], [0.178, 9.456, 20.709], [2.012, 8.402, 17.768], [5.664, 4.181, 19.253], [5.664, 6.293, 20.711], [7.489, 5.233, 17.77], [3.835, 7.347, 19.254], [3.835, 9.457, 20.713], [5.659, 8.401, 17.768], [6.069, -0.737, 14.28], [4.851, 1.373, 14.281], [3.632, -0.737, 14.275], [3.632, 3.484, 14.276], [2.414, 1.373, 14.277], [1.196, -0.737, 14.279], [1.196, 3.484, 14.286], [7.288, 1.373, 14.291], [6.069, 3.484, 14.287], [3.632, 4.891, 14.275], [6.069, 0.67, 14.286], [1.196, 4.891, 14.278], [4.851, 2.78, 14.28], [3.632, 0.67, 14.276], [-1.241, 4.891, 14.281], [2.414, 2.78, 14.278], [1.196, 0.67, 14.284], [-0.023, 2.78, 14.292], [4.874, 0.0, 10.678], [3.655, 2.11, 10.678], [2.437, 0.0, 10.678], [2.437, 4.221, 10.678], [1.218, 2.11, 10.678], [0.0, 0.0, 10.678], [0.0, 4.221, 10.678], [6.092, 2.11, 10.678], [4.874, 4.221, 10.678], [1.218, 4.924, 10.678], [3.655, 0.703, 10.678], [-1.218, 4.924, 10.678], [2.437, 2.814, 10.678], [1.218, 0.703, 10.678], [3.655, 4.924, 10.678], [0.0, 2.814, 10.678], [6.092, 0.703, 10.678], [4.874, 2.814, 10.678], [4.874, 0.0, 7.0], [3.655, 2.11, 7.0], [2.437, 0.0, 7.0], [2.437, 4.221, 7.0], [1.218, 2.11, 7.0], [0.0, 0.0, 7.0], [0.0, 4.221, 7.0], [6.092, 2.11, 7.0], [4.874, 4.221, 7.0], [2.437, 5.628, 7.0], [4.874, 1.407, 7.0], [0.0, 5.628, 7.0], [3.655, 3.517, 7.0], [2.437, 1.407, 7.0], [-2.437, 5.628, 7.0], [1.218, 3.517, 7.0], [0.0, 1.407, 7.0], [-1.218, 3.517, 7.0]]}, "structure_after_dft": {"cell_A": [[7.31, 0.0, 0.0], [-3.655, 6.331, 0.0], [0.0, 0.0, 27.713]], "symbols": ["Sn", "S", "S", "Sn", "S", "S", "Sn", "S", "S", "Sn", "S", "S", "C", "C", "C", "C", "C", "C", "C", "C", "C", "C", "C", "C", "C", "C", "C", "C", "C", "C", "C", "C", "C", "C", "C", "C", "C", "C", "C", "C", "C", "C", "C", "C", "C", "C", "C", "C", "C", "C", "C", "C", "C", "C", "C", "C", "C", "C", "C", "C", "C", "C", "C", "C", "C", "C"], "positions_A": [[2.015, 4.181, 18.941], [2.014, 6.292, 20.404], [3.843, 5.238, 17.469], [0.187, 7.347, 18.936], [0.188, 9.456, 20.403], [2.018, 8.403, 17.466], [5.67, 4.181, 18.94], [5.671, 6.292, 20.404], [7.498, 5.234, 17.468], [3.842, 7.348, 18.942], [3.842, 9.458, 20.406], [5.667, 8.403, 17.467], [6.075, -0.723, 14.073], [4.856, 1.388, 14.078], [3.638, -0.722, 14.068], [3.638, 3.498, 14.07], [2.42, 1.388, 14.072], [1.201, -0.722, 14.071], [1.202, 3.498, 14.08], [7.293, 1.388, 14.092], [6.075, 3.498, 14.085], [3.638, 4.905, 14.067], [6.075, 0.684, 14.084], [1.201, 4.905, 14.071], [4.856, 2.795, 14.078], [3.638, 0.684, 14.07], [-1.236, 4.906, 14.073], [2.42, 2.795, 14.072], [1.202, 0.684, 14.079], [-0.017, 2.795, 14.092], [4.874, 0.0, 10.73], [3.655, 2.11, 10.73], [2.437, 0.0, 10.73], [2.437, 4.221, 10.73], [1.218, 2.11, 10.73], [0.0, 0.0, 10.73], [0.0, 4.221, 10.73], [6.092, 2.11, 10.73], [4.874, 4.221, 10.73], [1.218, 4.924, 10.73], [3.655, 0.703, 10.73], [-1.218, 4.924, 10.73], [2.437, 2.814, 10.73], [1.218, 0.703, 10.73], [3.655, 4.924, 10.73], [0.0, 2.814, 10.73], [6.092, 0.703, 10.73], [4.874, 2.814, 10.73], [4.874, 0.0, 7.372], [3.655, 2.11, 7.372], [2.437, 0.0, 7.372], [2.437, 4.221, 7.372], [1.218, 2.11, 7.372], [0.0, 0.0, 7.372], [0.0, 4.221, 7.372], [6.092, 2.11, 7.372], [4.874, 4.221, 7.372], [2.437, 5.628, 7.372], [4.874, 1.407, 7.372], [0.0, 5.628, 7.372], [3.655, 3.517, 7.372], [2.437, 1.407, 7.372], [-2.437, 5.628, 7.372], [1.218, 3.517, 7.372], [0.0, 1.407, 7.372], [-1.218, 3.517, 7.372]]}}, {"contact_thickness": "3 layers", "contact_strains": [0.0247, 0.0247], "area_A2": 104.13, "weight": 0.233, "values": {"electron_barrier_eV": 0.264, "hole_barrier_eV": 2.199, "work_function_of_slab_underside_eV": 4.537, "vacuum_level_change_on_adding_sheet_eV": 0.665, "rigid_work_of_separation_J_per_m2": 0.282, "spacing_between_outer_planes_A": 3.408}, "largest_force_eV_per_A": 0.013, "structure_from_learned_potential": {"cell_A": [[10.966, 0.0, 0.0], [-5.483, 9.496, 0.0], [0.0, 0.0, 27.869]], "symbols": ["Sn", "S", "S", "Sn", "S", "S", "Sn", "S", "S", "Sn", "S", "S", "Sn", "S", "S", "Sn", "S", "S", "Sn", "S", "S", "Sn", "S", "S", "Sn", "S", "S", "C", "C", "C", "C", "C", "C", "C", "C", "C", "C", "C", "C", "C", "C", "C", "C", "C", "C", "C", "C", "C", "C", "C", "C", "C", "C", "C", "C", "C", "C", "C", "C", "C", "C", "C", "C", "C", "C", "C", "C", "C", "C", "C", "C", "C", "C", "C", "C", "C", "C", "C", "C", "C", "C", "C", "C", "C", "C", "C", "C", "C", "C", "C", "C", "C", "C", "C", "C", "C", "C", "C", "C", "C", "C", "C", "C", "C", "C", "C", "C", "C", "C", "C", "C", "C", "C", "C", "C", "C", "C", "C", "C", "C", "C", "C", "C", "C", "C", "C", "C", "C", "C", "C", "C", "C", "C", "C", "C", "C", "C", "C", "C", "C", "C"], "positions_A": [[4.148, 9.489, 19.388], [4.145, 11.595, 20.856], [5.979, 10.551, 17.915], [2.318, 12.652, 19.397], [2.316, 14.761, 20.866], [4.143, 13.714, 17.925], [0.492, 15.819, 19.403], [0.487, 17.932, 20.858], [2.323, 16.874, 17.926], [7.802, 9.49, 19.401], [7.798, 11.598, 20.866], [9.633, 10.548, 17.931], [5.974, 12.657, 19.402], [5.974, 14.763, 20.869], [7.803, 13.712, 17.929], [4.146, 15.82, 19.412], [4.143, 17.932, 20.87], [5.971, 16.874, 17.932], [11.457, 9.488, 19.408], [11.46, 11.6, 20.867], [13.279, 10.538, 17.916], [9.629, 12.656, 19.412], [9.629, 14.768, 20.869], [11.452, 13.707, 17.927], [7.801, 15.821, 19.407], [7.805, 17.933, 20.862], [9.63, 16.867, 17.92], [-3.134, 8.486, 14.404], [-2.845, 5.987, 14.407], [-0.825, 7.487, 14.406], [1.195, 8.986, 14.404], [-0.536, 4.988, 14.404], [1.484, 6.487, 14.406], [3.503, 7.987, 14.404], [-0.248, 2.488, 14.406], [1.772, 3.988, 14.404], [3.792, 5.487, 14.408], [5.812, 6.987, 14.404], [0.041, -0.011, 14.403], [2.061, 1.489, 14.41], [4.081, 2.988, 14.407], [6.101, 4.488, 14.4], [4.369, 0.489, 14.405], [6.389, 1.989, 14.406], [8.41, 3.488, 14.402], [8.698, 0.989, 14.4], [1.484, 0.156, 14.406], [-3.711, 7.153, 14.402], [-1.691, 8.653, 14.407], [5.812, 0.656, 14.407], [-1.402, 6.154, 14.409], [0.618, 7.653, 14.402], [2.638, 9.153, 14.402], [-1.113, 3.654, 14.401], [0.906, 5.154, 14.405], [2.927, 6.654, 14.406], [4.946, 8.153, 14.402], [10.14, 1.155, 14.403], [1.195, 2.655, 14.409], [3.215, 4.155, 14.405], [5.235, 5.654, 14.405], [3.503, 1.656, 14.407], [5.524, 3.155, 14.403], [7.544, 4.654, 14.404], [7.832, 2.156, 14.402], [-3.174, 8.497, 10.73], [-2.886, 5.998, 10.73], [-0.866, 7.497, 10.73], [1.154, 8.997, 10.73], [-0.577, 4.998, 10.73], [1.443, 6.498, 10.73], [3.463, 7.997, 10.73], [-0.289, 2.499, 10.73], [1.731, 3.998, 10.73], [3.751, 5.498, 10.73], [5.771, 6.997, 10.73], [0.0, 0.0, 10.73], [2.02, 1.499, 10.73], [4.04, 2.999, 10.73], [6.06, 4.498, 10.73], [4.328, 0.5, 10.73], [6.348, 1.999, 10.73], [8.368, 3.499, 10.73], [8.657, 1.0, 10.73], [2.886, 0.333, 10.73], [-2.309, 7.331, 10.73], [-0.289, 8.83, 10.73], [7.214, 0.833, 10.73], [0.0, 6.331, 10.73], [2.02, 7.83, 10.73], [4.04, 9.33, 10.73], [0.289, 3.832, 10.73], [2.308, 5.331, 10.73], [4.328, 6.831, 10.73], [-4.617, 8.33, 10.73], [0.577, 1.333, 10.73], [2.597, 2.832, 10.73], [4.617, 4.332, 10.73], [6.637, 5.831, 10.73], [4.906, 1.833, 10.73], [6.926, 3.332, 10.73], [-2.02, 4.832, 10.73], [9.234, 2.332, 10.73], [-3.174, 8.497, 7.0], [-2.886, 5.998, 7.0], [-0.866, 7.497, 7.0], [1.154, 8.997, 7.0], [-0.577, 4.998, 7.0], [1.443, 6.498, 7.0], [3.463, 7.997, 7.0], [-0.289, 2.499, 7.0], [1.731, 3.998, 7.0], [3.751, 5.498, 7.0], [5.771, 6.997, 7.0], [0.0, 0.0, 7.0], [2.02, 1.499, 7.0], [4.04, 2.999, 7.0], [6.06, 4.498, 7.0], [4.328, 0.5, 7.0], [6.348, 1.999, 7.0], [8.368, 3.499, 7.0], [8.657, 1.0, 7.0], [1.443, 0.167, 7.0], [-3.751, 7.164, 7.0], [-1.731, 8.664, 7.0], [5.771, 0.666, 7.0], [-1.443, 6.164, 7.0], [0.577, 7.664, 7.0], [2.597, 9.163, 7.0], [-1.154, 3.665, 7.0], [0.866, 5.165, 7.0], [2.886, 6.664, 7.0], [4.906, 8.164, 7.0], [10.1, 1.166, 7.0], [1.154, 2.666, 7.0], [3.174, 4.165, 7.0], [5.194, 5.665, 7.0], [3.463, 1.666, 7.0], [5.483, 3.166, 7.0], [7.503, 4.665, 7.0], [7.791, 2.166, 7.0]]}, "structure_after_dft": {"cell_A": [[10.966, 0.0, 0.0], [-5.483, 9.496, 0.0], [0.0, 0.0, 27.869]], "symbols": ["Sn", "S", "S", "Sn", "S", "S", "Sn", "S", "S", "Sn", "S", "S", "Sn", "S", "S", "Sn", "S", "S", "Sn", "S", "S", "Sn", "S", "S", "Sn", "S", "S", "C", "C", "C", "C", "C", "C", "C", "C", "C", "C", "C", "C", "C", "C", "C", "C", "C", "C", "C", "C", "C", "C", "C", "C", "C", "C", "C", "C", "C", "C", "C", "C", "C", "C", "C", "C", "C", "C", "C", "C", "C", "C", "C", "C", "C", "C", "C", "C", "C", "C", "C", "C", "C", "C", "C", "C", "C", "C", "C", "C", "C", "C", "C", "C", "C", "C", "C", "C", "C", "C", "C", "C", "C", "C", "C", "C", "C", "C", "C", "C", "C", "C", "C", "C", "C", "C", "C", "C", "C", "C", "C", "C", "C", "C", "C", "C", "C", "C", "C", "C", "C", "C", "C", "C", "C", "C", "C", "C", "C", "C", "C", "C", "C", "C"], "positions_A": [[4.147, 9.494, 19.033], [4.146, 11.602, 20.503], [5.978, 10.553, 17.567], [2.319, 12.66, 19.042], [2.317, 14.77, 20.51], [4.144, 13.719, 17.573], [0.492, 15.826, 19.042], [0.49, 17.938, 20.503], [2.324, 16.881, 17.572], [7.803, 9.495, 19.041], [7.801, 11.604, 20.508], [9.632, 10.552, 17.572], [5.974, 12.661, 19.042], [5.975, 14.769, 20.511], [7.802, 13.716, 17.573], [4.147, 15.826, 19.049], [4.147, 17.938, 20.51], [5.974, 16.878, 17.574], [11.458, 9.494, 19.044], [11.459, 11.605, 20.509], [13.281, 10.549, 17.567], [9.63, 12.66, 19.046], [9.63, 14.771, 20.51], [11.456, 13.715, 17.572], [7.803, 15.825, 19.045], [7.806, 17.937, 20.505], [9.631, 16.876, 17.568], [-3.139, 8.486, 14.162], [-2.85, 5.987, 14.165], [-0.83, 7.487, 14.164], [1.19, 8.986, 14.164], [-0.541, 4.987, 14.164], [1.478, 6.487, 14.163], [3.498, 7.987, 14.162], [-0.253, 2.489, 14.164], [1.767, 3.988, 14.161], [3.787, 5.487, 14.167], [5.807, 6.987, 14.164], [0.035, -0.011, 14.164], [2.056, 1.489, 14.166], [4.076, 2.988, 14.163], [6.096, 4.488, 14.159], [4.364, 0.489, 14.16], [6.384, 1.989, 14.166], [8.404, 3.488, 14.162], [8.693, 0.989, 14.16], [1.479, 0.156, 14.165], [-3.716, 7.153, 14.161], [-1.696, 8.653, 14.164], [5.807, 0.656, 14.166], [-1.407, 6.154, 14.168], [0.613, 7.653, 14.16], [2.633, 9.152, 14.163], [-1.119, 3.654, 14.161], [0.901, 5.154, 14.164], [2.921, 6.654, 14.166], [4.941, 8.153, 14.163], [10.135, 1.155, 14.164], [1.19, 2.655, 14.166], [3.21, 4.154, 14.162], [5.23, 5.654, 14.165], [3.498, 1.655, 14.161], [5.518, 3.155, 14.163], [7.538, 4.654, 14.164], [7.827, 2.155, 14.162], [-3.174, 8.497, 10.802], [-2.886, 5.998, 10.802], [-0.866, 7.497, 10.802], [1.154, 8.997, 10.802], [-0.577, 4.998, 10.802], [1.443, 6.498, 10.802], [3.463, 7.997, 10.802], [-0.289, 2.499, 10.802], [1.731, 3.998, 10.802], [3.751, 5.498, 10.802], [5.771, 6.997, 10.802], [0.0, 0.0, 10.802], [2.02, 1.499, 10.802], [4.04, 2.999, 10.802], [6.06, 4.498, 10.802], [4.328, 0.5, 10.802], [6.348, 1.999, 10.802], [8.368, 3.499, 10.802], [8.657, 1.0, 10.802], [2.886, 0.333, 10.802], [-2.309, 7.331, 10.802], [-0.289, 8.83, 10.802], [7.214, 0.833, 10.802], [0.0, 6.331, 10.802], [2.02, 7.83, 10.802], [4.04, 9.33, 10.802], [0.289, 3.832, 10.802], [2.308, 5.331, 10.802], [4.328, 6.831, 10.802], [-4.617, 8.33, 10.802], [0.577, 1.333, 10.802], [2.597, 2.832, 10.802], [4.617, 4.332, 10.802], [6.637, 5.831, 10.802], [4.906, 1.833, 10.802], [6.926, 3.332, 10.802], [-2.02, 4.832, 10.802], [9.234, 2.332, 10.802], [-3.174, 8.497, 7.423], [-2.886, 5.998, 7.423], [-0.866, 7.497, 7.423], [1.154, 8.997, 7.423], [-0.577, 4.998, 7.423], [1.443, 6.498, 7.423], [3.463, 7.997, 7.423], [-0.289, 2.499, 7.423], [1.731, 3.998, 7.423], [3.751, 5.498, 7.423], [5.771, 6.997, 7.423], [0.0, 0.0, 7.423], [2.02, 1.499, 7.423], [4.04, 2.999, 7.423], [6.06, 4.498, 7.423], [4.328, 0.5, 7.423], [6.348, 1.999, 7.423], [8.368, 3.499, 7.423], [8.657, 1.0, 7.423], [1.443, 0.167, 7.423], [-3.751, 7.164, 7.423], [-1.731, 8.664, 7.423], [5.771, 0.666, 7.423], [-1.443, 6.164, 7.423], [0.577, 7.664, 7.423], [2.597, 9.163, 7.423], [-1.154, 3.665, 7.423], [0.866, 5.165, 7.423], [2.886, 6.664, 7.423], [4.906, 8.164, 7.423], [10.1, 1.166, 7.423], [1.154, 2.666, 7.423], [3.174, 4.165, 7.423], [5.194, 5.665, 7.423], [3.463, 1.666, 7.423], [5.483, 3.166, 7.423], [7.503, 4.665, 7.423], [7.791, 2.166, 7.423]]}}], "notes_on_the_results": {"notes": ["in the first cell, the learned potential slid the contact's top layer out of its crystal's stacking, and DFT left it 1.4 Å out without trying the crystal's own, so the barriers and the step in the vacuum level include any change that this makes in the contact", "in the slab's own method the sheet's conduction edge lies at +0.03 eV from the Fermi level, so with 0.1 eV of smearing electrons enter that band and hold the Fermi level there; the electron barrier uses HSE06's edge with its spin–orbit shift, which lies at +0.23 eV from that one"]}, "run_times": ["starting structure from the learned potential PET-MAD, 2 runs (66 to 141 atoms): 66 to 83 s each on 16 vCPUs (AMD EPYC, Intel Xeon).", "r²SCAN+rVV10 relaxation in our DFT code (66 atoms): 248 s on 16 vCPUs (AMD EPYC).", "r²SCAN+rVV10 single point in our DFT code (66 atoms): 117 s on 16 vCPUs (Intel Xeon).", "r²SCAN+rVV10 single points on the whole and its two parts in our DFT code (66 atoms): 98 s on 16 vCPUs (AMD EPYC).", "r²SCAN+rVV10 relaxation in our DFT code (141 atoms): 324 s on 60 vCPUs (AMD EPYC).", "r²SCAN+rVV10 single point in our DFT code (141 atoms): 96 s on 60 vCPUs (AMD EPYC).", "r²SCAN+rVV10 single points on the whole and its two parts in our DFT code (141 atoms): 102 s on 60 vCPUs (AMD EPYC)."]}